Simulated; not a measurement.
{"formula": "ZnNiFe4O8", "space_group": "R3m", "property": "lattice thermal conductivity", "of": {"temperature_K": 300}, "method": {"name": "the phonons' Boltzmann equation with three-phonon, four-phonon and isotope scattering but none by spins, and wave-like tunnelling between branches, on forces from r²SCAN+U", "program": "The DFT code, phono3py 4.13 and FourPhonon 1.3, with our own scripts for the force constants", "known_error": "In our test of r²SCAN near 300 K on 44 crystals that are bonded in three dimensions, it lay typically 13% above single crystals' measured values and 50% above polycrystals', and one in ten was off by a factor of 2. None of those was a metal or a magnet, or held hydrogen."}, "notes": ["The conductivity is a mean over directions, for the perfect lattice as it is at 0 K, whether or not that survives to this temperature.", "The force constants were fitted to the forces in 100 randomly displaced supercells, with Born charges found by perturbation theory with PBEsol+U, on the crystal as relaxed in that, with a U of 3.5 eV on Fe and 6.2 eV on Ni.", "The forces are those of the ferrimagnetic state that was calculated, at 0 K. Heat that the spins carry is left out, and so is their scattering of phonons. That scattering would lower the lattice's part, above all where the spins are disordered. In our test at 300 K, MnF₂, MnO and MnTe, and NiO and Fe₂O₃ with a U, came out at 0.7 to 1.4 times their measured conductivities, but Cr₂O₃ at 3.4 times.", "The strongest bonds set the cubic forces' share, which says little of a loosely held atom.", "The carriers' medians are weighted by the heat that each mode carries, and that of the free path needn't be the product of the other two. These medians follow whichever modes still carry the heat, so more scattering can raise them.", "Branches are counted from the lowest at each wavevector.", "The phonons' mesh has 729 wavevectors, and a listed mode's share of the heat is that of all its equivalent wavevectors together. The modes nearest Γ also stand for the longer waves that the mesh misses, so their shares, and those of the lowest frequencies, depend on the mesh.", "Tunnelling between branches is in the conductivity, and is left out of the shares of the heat and of the medians.", "The crystal is taken as perfectly ordered, and any mixing of its elements on one kind of site, as in a solid solution, would usually lower the conductivity, and greatly if their masses differ widely.", "An element's sites are numbered in the order in which the structure lists them.", "The heat capacity and the diffusivity too are the vibrations' alone.", "Wavevectors q are in the reciprocal axes of the conventional cell.", "The remaining notes are on the crystal's structure and ground state.", "In our tests on oxides, the gap in r²SCAN with a U missed measured ones by 0.5 eV on average, and was about as often too wide as too narrow.", "r²SCAN+U can choose the wrong magnetic order, or give one to a crystal that really has none."], "values": {"conductivity_W_per_m_K": 21, "conductivity_by_axis_W_per_m_K": {"a": 21, "b": 21, "c": 21}, "isotopically_pure_conductivity_W_per_m_K": 21, "conductivity_in_100_nm_grains_W_per_m_K": 8.5, "conductivity_by_axis_within_one_100_nm_grain_W_per_m_K": {"a": 8.7, "b": 8.7, "c": 8.1}, "frequency_below_which_heat_is_carried_in_100_nm_grains_cm-1": {"50%": 97, "90%": 244}, "percent_of_heat_by_the_lowest_three_branches_in_100_nm_grains": 76, "lattice_thermal_diffusivity_mm2_per_s": 6.9, "isochoric_heat_capacity_MJ_per_m3_K": 3.02, "heat_carriers": {"median_free_path_nm": 180, "median_speed_km_per_s": 3.8, "median_lifetime_ps": 42, "percent_of_heat_capacity_that_carries_half_the_heat": 0.43}, "frequency_below_which_heat_is_carried_cm-1": {"50%": 65, "90%": 135}, "percent_of_heat_by_frequency_cm-1": {"0 to 25": 4, "25 to 50": 22, "50 to 75": 30, "75 to 100": 21, "100 to 125": 12, "125 to 150": 2, "150 to 175": 1, "175 to 200": 1, "200 to 225": 2, "225 to 250": 1, "over 250": 4}, "percent_of_heat_by_branch": {"1": 25, "2": 39, "3": 26, "4": 1, "5": 1, "6": 1, "7 to 42": 8}, "modes_that_carry_the_most_heat": [{"branch": 3, "at": "q = (1/9, 0, 0)", "equivalent_wavevectors": 6, "frequency_cm-1": 55, "speed_km_per_s": 7.5, "lifetime_ps": 74, "percent_of_heat": 7.8}, {"branch": 2, "at": "q = (1/9, 0, 0)", "equivalent_wavevectors": 6, "frequency_cm-1": 28, "speed_km_per_s": 3.9, "lifetime_ps": 160, "percent_of_heat": 4.7}, {"branch": 2, "at": "q = (1/9, 0, 1/3)", "equivalent_wavevectors": 6, "frequency_cm-1": 42, "speed_km_per_s": 4.0, "lifetime_ps": 150, "percent_of_heat": 4.3}, {"branch": 2, "at": "q = (0, 1/9, 1/3)", "equivalent_wavevectors": 6, "frequency_cm-1": 42, "speed_km_per_s": 3.9, "lifetime_ps": 160, "percent_of_heat": 4.2}, {"branch": 1, "at": "q = (1/9, 0, 0)", "equivalent_wavevectors": 6, "frequency_cm-1": 25, "speed_km_per_s": 3.5, "lifetime_ps": 160, "percent_of_heat": 3.8}, {"branch": 3, "at": "q = (1/9, 0, 1/3)", "equivalent_wavevectors": 6, "frequency_cm-1": 77, "speed_km_per_s": 7.1, "lifetime_ps": 41, "percent_of_heat": 3.6}, {"branch": 1, "at": "q = (0, 1/9, 1/3)", "equivalent_wavevectors": 6, "frequency_cm-1": 42, "speed_km_per_s": 3.9, "lifetime_ps": 130, "percent_of_heat": 3.5}, {"branch": 3, "at": "q = (0, 0, 1/3)", "equivalent_wavevectors": 2, "frequency_cm-1": 56, "speed_km_per_s": 7.3, "lifetime_ps": 74, "percent_of_heat": 3.0}], "heat_capacity_weighted_anharmonic_linewidth_percent_of_frequency": 1.5, "cubic_forces_at_classical_thermal_displacements_percent_of_harmonic": 17, "four_phonon_percent_of_heat_carrying_phonons_scattering": 4, "tunnelling_percent_of_conductivity": 2}, "structure": {"cell": {"a": 5.959, "c": 14.468}, "sites": [["Zn", "3a", 0, 0, 0], ["Ni", "3a", 0, 0, 0.3774], ["Fe", "3a", 0, 0, 0.7553], ["Fe", "9b", 0.1647, 0.8353, 0.2118], ["O", "3a", 0, 0, 0.136], ["O", "3a", 0, 0, 0.6224], ["O", "9b", 0.1596, 0.8404, 0.4655], ["O", "9b", 0.1783, 0.8217, 0.9555]], "relaxed_in": "r²SCAN+U (U = 2.4 eV on Ni and 2.5 eV on Fe)", "starting_structure": "a calculated one from the Materials Project"}, "ground_state": {"method": "r²SCAN+U", "program": "dft", "energy_above_hull_meV_per_atom": 8, "magnetic_order": "ferrimagnetic"}, "notes_on_the_results": {"notes": ["The conductivity would be 4% higher without four-phonon scattering, and unchanged in the relaxation-time approximation.", "Our own correction for the longest sound waves, which phono3py's mesh samples poorly, gives 17% of the conductivity.", "The grains' walls are taken to scatter every phonon. The conductivity in grains includes 0.41 W/(m K) of tunnelling, which was calculated again with the walls' scattering added to the modes' widths. The values by axis within one grain include tunnelling.", "By the fitted force constants, the lowest optical mode at Γ is 132 cm⁻¹, moving the atoms mostly perpendicular to c, with 92% of its kinetic energy on Fe (92% on Fe2); and the lowest mode of the waves that double the cell, at q = (0, 0, 3/2), is 93 cm⁻¹, moving the atoms mostly perpendicular to c, with 61% of its kinetic energy on Fe (54% on Fe2), 23% on O and 15% on Zn. A mode can be low because its atoms are heavy, so these shares needn't show which atom is held most loosely.", "A separate calculation of its harmonic spectrum, by frozen waves, found no imaginary mode at its own wavevectors."]}, "run_times": {"this_property": ["Drawing of randomly displaced supercells: 2 s on 4 vCPUs (AMD EPYC).", "r²SCAN+U single point, 104 runs (spin-polarised): from 13 s (42 atoms, 12 k-points) to 50 s (70 atoms, 12 k-points) on 16 vCPUs, summing to 49 min.", "PBEsol+U single point, 2 runs (14 atoms, spin-polarised): 11 s (4×4×4 k-mesh) and 28 s (7×7×7 k-mesh) on 4 vCPUs (AMD EPYC).", "PBEsol+U relaxation (14 atoms, 4×4×4 k-mesh, spin-polarised, 5 steps): 21 s on 4 vCPUs (AMD EPYC).", "PBEsol+U single point with band energies (14 atoms, 7×7×7 k-mesh, bands at 61 k-points, spin-polarised): 16 s on 16 vCPUs (AMD EPYC).", "PBEsol+U single point with band energies, 2 runs (14 atoms, 7×7×7 k-mesh, spin-polarised): 38 s (bands at 19 k-points) and 38 s (bands at 15 k-points) on 4 vCPUs (AMD EPYC).", "PBEsol+U DFPT permittivity and Born charges with their ground state (14 atoms, 5×5×5 k-mesh, further k-points of its own for the field's response, spin-polarised): 44 s on 16 vCPUs (AMD EPYC).", "phono3py and FourPhonon, phonon Boltzmann transport with three-phonon scattering and randomly sampled four-phonon processes, after a fit of force constants to given forces (14 atoms, 729 three-phonon q-points): 7.6 min on 16 vCPUs (AMD EPYC).", "Together these used 16 vCPU-hours."]}}